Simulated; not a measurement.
{"formula": "Ag2CuAl", "space_group": "P4mm", "property": "Bader charges", "method": {"name": "r²SCAN, with Bader's analysis of the density", "program": "our DFT code", "known_error": "In our tests on over 100 crystals, our DFT code's and VASP's mean charges of an element differed by 0.01 e in the median, and by about 0.3 e at most, in perchlorates, where our DFT code's match a calculation with all the electrons."}, "notes": ["Sites are numbered by element in the order of the structure's list, and are given only where an element's atoms differ by 0.05 e or more.", "A Bader charge is not an oxidation state: in a salt it's usually smaller, and in an alloy it also counts how the atoms share the space.", "Our own script averages the atoms' charges, and gives any maximum of the density on a bond between two like atoms of a non-metal or metalloid to those atoms.", "Electrons between the atoms, as in an electride, count as an atom's unless the density has a maximum there."], "values": {"mean_charges_e": {"Ag": -0.3, "Cu": -0.79, "Al": 1.39}, "charges_of_unlike_sites_e": {"Ag1": -0.5, "Ag2": -0.09}, "mean_basin_volumes_Å3": {"Ag": 18.0, "Cu": 15.7, "Al": 8.8}}, "structure": {"cell": {"a": 2.992, "c": 6.763}, "sites": [["Ag", "1a", 0, 0, 0], ["Ag", "1b", 0.5, 0.5, 0.2943], ["Cu", "1a", 0, 0, 0.5421], ["Al", "1b", 0.5, 0.5, 0.7403]], "relaxed_in": "r²SCAN", "starting_structure": "a calculated one from the Alexandria database"}, "ground_state": {"method": "r²SCAN", "program": "our DFT code", "energy_above_hull_meV_per_atom": 69, "magnetic_order": "none"}, "run_times": {"this_property": ["Our DFT code, r²SCAN single point with Bader charges (4 atoms, 3,388 k-points): 17 s on 4 vCPUs (AMD EPYC)."]}}